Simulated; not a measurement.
{"formula": "C24H16Cd2N18", "space_group": "P-1", "property": "spin–orbit splittings at the band edges", "method": {"name": "r²SCAN with spin–orbit coupling", "program": "dft", "known_error": "In our tests on 11 semiconductors with no atom heavier than tellurium, r²SCAN's split-off energies were typically 5% under the measured ones (in Carrier and Wei, arXiv:cond-mat/0403409), while its gaps are usually too narrow, and its spin splittings have had only one test against measurement (Sakano et al., arXiv:1205.3005)."}, "notes": ["The bands, and so the gap, were made self-consistent with spin–orbit coupling, with no atom moved.", "The crystal has an inversion, which with time reversal keeps every level twofold, so no band's spins are split.", "Coordinates of k are in the reciprocal axes of the conventional cell.", "The remaining notes are on the crystal's structure and ground state.", "r²SCAN makes azides too stable beside N₂. So an azide can seem stable though the real one would release energy by giving off N₂.", "The gap in r²SCAN+rVV10 is typically 20 to 30% too narrow, by our tests."], "structure": {"cell": {"a": 7.874, "b": 8.635, "c": 9.943, "alpha": 76.7, "beta": 73.88, "gamma": 82.66}, "sites": [["Cd", "2i", 0.2061, 0.3725, 0.469], ["C", "2i", 0.0326, 0.1047, 0.3708], ["C", "2i", 0.0871, 0.1962, 0.1014], ["C", "2i", 0.0951, 0.2191, 0.2337], ["C", "2i", 0.1069, -0.0018, 0.5879], ["C", "2i", 0.1613, 0.3052, 0.9789], ["C", "2i", 0.2493, 0.4444, 0.1268], ["C", "2i", 0.2441, 0.4317, 0.9915], ["C", "2i", 0.2418, 0.007, 0.6643], ["C", "2i", 0.2983, 0.8764, 0.7567], ["C", "2i", 0.4475, 0.1605, 0.6871], ["C", "2i", 0.4317, 0.8921, 0.818], ["C", "2i", 0.4915, 0.9633, 0.2172], ["N", "2i", 0.0811, 0.6422, 0.3884], ["N", "2i", 0.1066, 0.7282, 0.2734], ["N", "2i", 0.1306, 0.0985, 0.4617], ["N", "2i", 0.1328, 0.8131, 0.1619], ["N", "2i", 0.1765, 0.3415, 0.2446], ["N", "2i", 0.2357, 0.5277, 0.6402], ["N", "2i", 0.3168, 0.1474, 0.6299], ["N", "2i", 0.3786, 0.5441, 0.646], ["N", "2i", 0.4821, 0.4414, 0.3379], ["H", "2i", 0.0281, 0.0935, 0.0936], ["H", "2i", 0.1537, 0.291, 0.8754], ["H", "2i", 0.2388, 0.7643, 0.779], ["H", "2i", 0.3165, 0.5384, 0.1419], ["H", "2i", 0.307, 0.5176, 0.8991], ["H", "2i", 0.3858, 0.945, 0.1732], ["H", "2i", 0.4756, 0.7919, 0.8913], ["H", "2i", 0.5062, 0.2746, 0.6557]], "relaxed_in": "r²SCAN+rVV10", "starting_structure": "a measured one from the Crystallography Open Database"}, "values": {"r²SCAN_gap_without_the_coupling_eV": 1.9, "r²SCAN_gap_with_the_coupling_eV": 1.9, "valence_top_at": "near k = (0.33, −0.25, 0)", "conduction_bottom_at": "Γ", "valence_spin_splitting_meV": 0, "valence_spin_splitting_coefficient_α_eV_Å": 0, "conduction_spin_splitting_meV": 0, "conduction_spin_splitting_coefficient_α_eV_Å": 0}, "ground_state": {"method": "r²SCAN+rVV10", "program": "dft", "energy_above_hull_meV_per_atom": 294, "magnetic_order": "none"}, "notes_on_the_results": {"notes": ["Without the coupling, neither edge is a threefold level that lies clear of the other bands, so no split-off energy is given.", "The remaining notes are on the crystal's structure and ground state.", "Its volume ends 6% smaller than in the measured structure from which it began. The calculation leaves out thermal and zero-point expansion."]}, "run_times": {"this_property": ["r²SCAN single point, 2 runs (60 atoms): 10 s (18 k-points) and 27 s (75 k-points) on 16 vCPUs (AMD EPYC).", "r²SCAN single point with band energies, 2 runs (60 atoms, 18 k-points): 32 s (bands at 79 k-points) and 33 s (bands at 53 k-points) on 16 vCPUs (AMD EPYC).", "r²SCAN+SOC single point with band energies (60 atoms, 18 k-points, with a search for the band edges over many further k-points): 38 s on 16 vCPUs (AMD EPYC).", "Together these used 37 vCPU-minutes."]}}